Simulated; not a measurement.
{"formula": "Y2UPuO8", "space_group": "Pmmm", "property": "relaxed structure and formation energy", "method": {"name": "r²SCAN+U (U = 1 eV on uranium and 1 eV on Pu)", "program": "dft", "known_error": "On 18 oxides and halides of Np and Pu in our tests, each left out of the fit of its elements' energies, it missed measured formation enthalpies by 0.04 eV per atom on average, but, partly against estimated enthalpies, it put some halides 0.05 to 0.27 too low."}, "notes": ["A learned potential took the relaxation's first steps, and DFT finished it. No distortion of lower symmetry was looked for, except any that an order of spins or orbitals brings, so the crystal may be unstable against one.", "The values with spin–orbit coupling rest on a further run, with no atom moved and the spins started along c. All the others leave it out.", "The hull is built from a list of measured and predicted phases of these elements, in the same method. Most of those were relaxed by a learned potential and then loosely by DFT, which in a few left the potential's cell as it was.", "The energies of the metals with a U, and of O₂, F₂ and Cl₂, each have a shift that is fitted to measured formation enthalpies.", "The density takes Pu's mass number as 244.", "A label such as O1 counts that element's sites, in the structure's order.", "Our list of phases has no other structure of this formula, so none was compared.", "The moments on plutonium are the spins alone, without the orbital moment, which opposes the spin and is usually as large or larger. The real moments on plutonium, and their order, may be quite different, or they may vanish.", "Uranium and plutonium have no stable isotopes, so this crystal is radioactive.", "The formation energy isn't corrected for spin–orbit coupling.", "In our tests on UO₂, CeO₂ and CeF₃, the gap in r²SCAN+U was about 1 to 3 eV too narrow (against the measured gaps in Chen and Kaltsoyannis, J. Phys. Chem. C 126, 11426, 2022; Lukens et al., Chemical Science, 2023; and Itoh et al., Journal of Luminescence, 2009).", "With spin–orbit coupling a gap in r²SCAN+U is usually too narrow, so it needn't be nearer the real one than the gap without.", "r²SCAN+U can choose the wrong magnetic order, or give one to a crystal that really has none.", "With a U, an order of the f orbitals can distort a crystal far more than it really does."], "caution": "Some of these results are doubtful; see the notes after them.", "structure": {"cell": {"a": 3.788, "b": 5.344, "c": 7.506}, "sites": [["Y", "2q", 0, 0, 0.2511], ["U", "1f", 0.5, 0.5, 0], ["Pu", "1h", 0.5, 0.5, 0.5], ["O", "2m", 0, 0.268, 0], ["O", "2n", 0, 0.2535, 0.5], ["O", "4v", 0.5, 0.2606, 0.2326]], "relaxed_in": "r²SCAN+U (U = 1 eV on uranium and 1 eV on Pu)", "before_relaxation": {"source": "a calculated one from the Alexandria database", "space_group": "P2/m", "cell": {"a": 3.791, "b": 7.57, "c": 5.37, "beta": 90.7}, "sites": [["Y", "2i", 0, 0.2505, 0], ["U", "1g", 0.5, 0, 0.5], ["Pu", "1h", 0.5, 0.5, 0.5], ["O", "2m", 0.0064, 0, 0.2671], ["O", "2n", 0.0057, 0.5, 0.2568], ["O", "4o", 0.4946, 0.2355, 0.7379]]}}, "values": {"formation_energy_eV_per_atom": -3.704, "energy_above_hull_meV_per_atom": 8, "band_gap_eV": 1.31, "gap_is_direct": false, "least_direct_gap_eV": 1.43, "density_g_per_cm3": 8.61, "volume_Å3_per_atom": 12.66, "magnetic_order": "ferromagnetic", "kind_of_order_is_decided_in_this_method": false, "net_moment_μB_per_formula_unit": 4.0, "band_gap_with_spin_orbit_eV": 1.0, "dimensions_of_bonding": 3, "is_polar": false, "nearest_neighbours_Å": {"U–O": 2.16, "Pu–O": 2.31, "Y–O": 2.31}, "neighbours": {"Y": "8 O (2 at 2.31, 4 at 2.36 and 2 at 2.37 Å) [YO₈ cube]", "U": "8 O (4 at 2.16 and 4 at 2.26 Å) [UO₈ cube]", "Pu": "8 O (4 at 2.31 and 4 at 2.38 Å) [PuO₈ cube]", "O1": "2 U at 2.26 Å and 2 Y at 2.37 Å", "O2": "2 Pu at 2.31 Å and 2 Y at 2.31 Å", "O3": "1 U at 2.16 Å, 2 Y at 2.36 Å and 1 Pu at 2.38 Å"}, "shortest_distances_of_other_pairs_Å": {"Y–Y": 3.74, "U–Pu": 3.75, "Y–Pu": 3.77, "Y–U": 3.78, "U–U": 3.79, "Pu–Pu": 3.79}, "lowest_mixture_of_other_formulas": [{"formula": "Y2UO6", "space_group": "Immm", "share_of_atoms": 0.75, "formation_energy_eV_per_atom": -3.745, "structure_is_by_analogy": true}, {"formula": "PuO2", "space_group": "Fm-3m", "share_of_atoms": 0.25, "formation_energy_eV_per_atom": -3.613, "structure_is_from": "the Materials Project"}], "energy_above_that_mixture_meV_per_atom": 8}, "notes_on_the_results": {"notes": ["The crystal's relaxation began in space group P2/m with 12 atoms in the primitive cell, and ended within 0.03 Å of the higher symmetry of space group Pmmm.", "Through its 8 O, Y shares edges with 4 Y, 4 U and 4 Pu. Through its 8 O, U shares edges with 8 Y, 2 U and 2 Pu. Through its 8 O, Pu shares edges with 8 Y, 2 U and 2 Pu.", "The formation energy is relative to hcp Y (ferromagnetic in r²SCAN, unlike the real metal; the moments lower that metal by about 40 meV per Y atom), uranium's fitted energy, Pu's fitted energy and O₂'s fitted energy.", "The magnetic order is undecided, since the lowest states are too close to rank with confidence.", "The gap depends on the order: in r²SCAN+U and on the same k-points, another state, with opposed spins and no net moment, has a gap that is 0.10 eV wider.", "An order of the f orbitals shifts atoms by up to 0.01 Å, which is averaged out in the structure that is given.", "Occupations of the f shells' natural orbitals, out of 1 for each spin, with U = 1 eV on Pu and 1 eV on uranium: U, majority 0.29, 0.27, 0.21, 0.18, 0.12, 0.11, 0.09 and minority 0.29, 0.23, 0.21, 0.17, 0.11 × 2, 0.09; Pu, majority 0.99 × 3, 0.98, 0.21, 0.11, 0.10 and minority 0.15, 0.07 × 2, 0.05, 0.04 × 2, 0.03. These 5f orbitals are found without spin–orbit coupling, which would mix them, so the real states are combinations of them.", "The electrons with a U may settle in several states, and this is the lowest that a search found in this cell. The orbitals with a U have less symmetry than the starting structure, and the atoms were free to follow.", "The band gap is indirect, from the zone-boundary point k = (0, 0.5, 0.5) to the zone-boundary point k = (0.5, 0, 0). Both edges of the gap belong to the majority spin. The least direct gap within one spin lies at the zone-boundary point k = (0.5, 0.5, 0). Here k is in the reciprocal axes of the conventional cell."]}, "run_times": {"relaxation_and_ground_state": ["The learned potential PET-OMat, first guess at the structure, which DFT may not use (12 atoms): 7 s on 4 vCPUs (Intel Xeon).", "r²SCAN+U single point, 17 runs (spin-polarised): from 44 s (12 atoms, 48 k-points, light settings) to 3.0 min (12 atoms, 60 k-points) on 4 vCPUs (Intel Xeon), summing to 27 min.", "r²SCAN+U single point (48 atoms, 12 k-points, spin-polarised, light settings): 87 s on 16 vCPUs (Intel Xeon).", "r²SCAN+U search for the lowest filling of the orbitals, 3 runs (12 atoms, spin-polarised, light settings): from 1.8 min to 5.9 min (both of those: 18 k-points) on 4 vCPUs (Intel Xeon), summing to 12 min.", "r²SCAN+U relaxation, 8 runs (spin-polarised): from 32 s (12 atoms, 60 k-points, 2 steps) to 18 min (48 atoms, 3×3×3 k-mesh, 15 steps) on 16 vCPUs (Intel Xeon), summing to 51 min.", "r²SCAN+U single point with band energies, 3 runs (12 atoms, 256 k-points, spin-polarised): from 52 s (bands at 35 k-points) to 61 s (bands at 117 k-points) on 16 vCPUs (Intel Xeon), summing to 2.8 min.", "r²SCAN+U single point with band energies (12 atoms, 48 k-points, bands at 13 k-points, spin-polarised): 81 s on 4 vCPUs (Intel Xeon).", "r²SCAN+U+SOC single point with band energies, 2 runs (12 atoms, 48 k-points): 92 s (bands at 13 k-points) and 13 min (with a search for the band edges over many further k-points) on 16 vCPUs (Intel Xeon).", "Together these used 21 vCPU-hours."]}}